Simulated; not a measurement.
{"formula": "LaPdBi", "space_group": "F-43m", "property": "the elastic constants, and the bulk, shear and Young's moduli, in a hybrid", "method": {"name": "small strains in a hybrid, starting from the crystal as relaxed in r²SCANh", "program": "dft", "run_in": "r²SCANh", "as_run": ["The DFT code strained the relaxed crystal in r²SCANh. Its stresses are corrected for a coarse k-mesh by runs of r²SCAN."], "in_general": "The crystal is strained slightly along each independent direction, in the hybrid that relaxed it and its own magnetic order. Each cell's atoms are relaxed on a coarse k-mesh, and r²SCAN's change of stress on a fine one corrects for that, except in a magnetic or correlated insulator, or where a strain nearly closes r²SCAN's gap. The moduli are Hill's means at 0 K. The DFT code relaxes the crystal and each strained cell's atoms, and gives the stresses. Our own scripts combine them and fit the constants.", "caveats": ["Those differ slightly, which adds to the error of any difference between the runs, and can by itself fail a check."]}, "notes": ["The DFT code strained the relaxed crystal in r²SCANh. Its stresses are corrected for a coarse k-mesh by runs of r²SCAN."], "values": {"bulk_modulus_in_GPa": 78, "shear_modulus_in_GPa": 36, "Young's_modulus_in_GPa": 95}, "structure": {"cell": {"a": 6.913}, "sites": [["La", "4a", 0, 0, 0], ["Pd", "4c", 0.25, 0.25, 0.25], ["Bi", "4b", 0.5, 0.5, 0.5]], "relaxed_in": "r²SCANh", "starting_structure": "a calculated one from the Materials Project"}, "notes_on_the_results": {"notes": ["Elastic constants in GPa (atoms relaxed under strains of about 1%): C₁₁ = 137, C₁₂ = 47.7, C₄₄ = 31.8.", "A polycrystal, by Hill's mean: bulk modulus 77.6 GPa, shear modulus 36.5 GPa, Young's modulus 94.7 GPa, Poisson's ratio 0.30.", "Held at the hybrid's lattice and not its own, and with its atoms relaxed, r²SCAN gives a bulk modulus of 77.8 GPa and a shear modulus of 35.2 GPa."]}, "run_times": {"this_calculation": ["r²SCAN relaxation in a fixed cell for the elastic constants (3 atoms, 15×15×15 k-mesh, 1 step): 30 s on 4 vCPUs (Intel Xeon).", "r²SCAN relaxation in a fixed cell for the elastic constants, 2 runs (3 atoms, 15×15×15 k-mesh): 44 s (4 steps) and 48 s (5 steps) on 16 vCPUs (AMD EPYC).", "r²SCANh relaxation in a fixed cell for the elastic constants, 2 runs (3 atoms, 5×5×5 k-mesh, 1 step): 7 to 12 s each on 16 vCPUs (AMD EPYC).", "r²SCAN single point for the elastic constants, 2 runs (3 atoms, 5×5×5 k-mesh): 3 to 4 s each on 4 vCPUs (AMD EPYC).", "r²SCAN single point for the elastic constants, 2 runs (3 atoms, 15×15×15 k-mesh): 24 to 68 s each on 4 vCPUs.", "Together these used 38 vCPU-minutes."]}}